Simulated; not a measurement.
{"formula": "Cs2HgSn3S8", "space_group": "P2_12_12_1", "property": "electric field gradients and quadrupole couplings", "method": {"name": "r²SCAN+rVV10", "program": "dft", "known_error": "These runs use's own PAW data, which differ from the ground state's."}, "notes": ["The gradients are for atoms at rest. Vzz is the tensor's principal value of largest size. A coupling is the size of eQVzz/h, for the isotope's tabulated quadrupole moment Q (Stone, IAEA, INDC(NDS)-0833, 2021). A site's number counts its element's sites in the structure's order.", "Spin–orbit coupling is left out, which can move the gradients at and beside Hg and Sn. In our tests it moved some heavy elements' by next to nothing, and Bi's in Bi₂Se₃ by over half.", "We haven't compared a gradient at Hg with measurement, so the known error doesn't cover it.", "The remaining notes are on the crystal's structure and ground state.", "The gap in r²SCAN+rVV10 is typically 20 to 30% too narrow, by our tests."], "caution": "Some of these results are doubtful; see the notes after them.", "values": {"sites": {"Cs1": {"Vzz_1e21_V_per_m2": 6.29, "asymmetry": 0.26, "isotope": "133Cs", "quadrupole_coupling_size_MHz": 0.522, "highest_NQR_line_MHz": 0.111}, "Cs2": {"Vzz_1e21_V_per_m2": -6.97, "asymmetry": 0.27, "isotope": "133Cs", "quadrupole_coupling_size_MHz": 0.578, "highest_NQR_line_MHz": 0.123}, "Hg": {"Vzz_1e21_V_per_m2": 7.14, "asymmetry": 0.2, "Vzz_axis": "at 68° to its shortest bond (to S)", "isotope": "201Hg", "quadrupole_coupling_size_MHz": 66.9, "highest_NQR_line_MHz": 33.6}, "Sn1": {"Vzz_1e21_V_per_m2": -10.2, "asymmetry": 0.87}, "Sn2": {"Vzz_1e21_V_per_m2": -10.1, "asymmetry": 0.75}, "Sn3": {"Vzz_1e21_V_per_m2": -12.7, "asymmetry": 0.95}, "S1": {"Vzz_1e21_V_per_m2": -14.8, "asymmetry": 0.48, "isotope": "33S", "quadrupole_coupling_size_MHz": 24.8, "highest_NQR_line_MHz": 12.9}, "S2": {"Vzz_1e21_V_per_m2": -15.0, "asymmetry": 0.5, "isotope": "33S", "quadrupole_coupling_size_MHz": 25.2, "highest_NQR_line_MHz": 13.1}, "S3": {"Vzz_1e21_V_per_m2": 14.0, "asymmetry": 0.95, "isotope": "33S", "quadrupole_coupling_size_MHz": 23.4, "highest_NQR_line_MHz": 13.3}, "S4": {"Vzz_1e21_V_per_m2": -13.9, "asymmetry": 0.87, "isotope": "33S", "quadrupole_coupling_size_MHz": 23.4, "highest_NQR_line_MHz": 13.1}, "S5": {"Vzz_1e21_V_per_m2": -13.7, "asymmetry": 0.78, "isotope": "33S", "quadrupole_coupling_size_MHz": 23.1, "highest_NQR_line_MHz": 12.6}, "S6": {"Vzz_1e21_V_per_m2": 13.0, "asymmetry": 0.91, "isotope": "33S", "quadrupole_coupling_size_MHz": 21.7, "highest_NQR_line_MHz": 12.3}, "S7": {"Vzz_1e21_V_per_m2": -13.3, "asymmetry": 0.54, "isotope": "33S", "quadrupole_coupling_size_MHz": 22.3, "highest_NQR_line_MHz": 11.6}, "S8": {"Vzz_1e21_V_per_m2": -14.8, "asymmetry": 0.52, "isotope": "33S", "quadrupole_coupling_size_MHz": 24.8, "highest_NQR_line_MHz": 12.9}}}, "structure": {"cell": {"a": 7.676, "b": 12.216, "c": 17.966}, "sites": [["Cs", "4a", 0.2353, 0.1836, 0.1594], ["Cs", "4a", 0.2468, 0.1297, 0.5515], ["Hg", "4a", 0.0262, 0.9956, 0.3488], ["Sn", "4a", 0.0147, 0.4787, 0.653], ["Sn", "4a", 0.2318, 0.4242, 0.9845], ["Sn", "4a", 0.2364, 0.4487, 0.322], ["S", "4a", 0.0059, 0.1013, 0.7385], ["S", "4a", 0.0018, 0.614, 0.5518], ["S", "4a", 0.0246, 0.8815, 0.2283], ["S", "4a", 0.0334, 0.8687, 0.4617], ["S", "4a", 0.2305, 0.8625, 0.8528], ["S", "4a", 0.2316, 0.6282, 0.1594], ["S", "4a", 0.2365, 0.6178, 0.9506], ["S", "4a", 0.2421, 0.6422, 0.3575]], "relaxed_in": "r²SCAN+rVV10", "starting_structure": "a measured one from the Crystallography Open Database"}, "ground_state": {"method": "r²SCAN+rVV10", "program": "dft", "energy_above_hull_meV_per_atom": 3, "magnetic_order": "none"}, "notes_on_the_results": {"notes": ["Where the asymmetry is near 1, Vzz's sign and axis say little."]}, "run_times": {"this_property": ["r²SCAN+rVV10 single point with electric field gradients (56 atoms, 45 k-points): 42 s on 16 vCPUs (Intel Xeon)."]}}